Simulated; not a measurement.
{"formula": "Tl5CmS4", "space_group": "C2/m", "property": "band gap", "method": {"name": "HSE06, without phonons or spin–orbit coupling, but for the values that name the coupling", "program": "dft", "known_error": "We have no test on such magnets, and in our tests on four magnetic dioxides of actinides HSE06 missed the measured gap by 0.3 eV on average."}, "notes": ["Whether the gap is direct is judged in the zone of the magnetic cell, which is twice as large as the crystal's primitive cell and folds its bands.", "That is with the moments along c, and is only an estimate, since a magnet's band edges may be other states in the two methods.", "The remaining notes are on the crystal's structure and ground state.", "Nearly all the compounds of Cm from which the hull is built are copies of like elements' compounds, so a missing competing phase is likelier than usual.", "r²SCAN+rVV10 can choose the wrong magnetic order, or give one to a crystal that really has none."], "structure": {"cell": {"a": 18.046, "b": 4.113, "c": 8.326, "beta": 111.96}, "sites": [["Tl", "2a", 0, 0, 0], ["Tl", "4i", 0.3029, 0, 0.1913], ["Tl", "4i", 0.346, 0, 0.7086], ["Cm", "2c", 0, 0, 0.5], ["S", "4i", 0.1607, 0, 0.5368], ["S", "4i", 0.4669, 0, 0.2544]], "relaxed_in": "r²SCAN+rVV10", "starting_structure": "a guess, made by putting other elements into another crystal's structure, with its cell estimated from like compounds, by learned potentials and a fit to DFT's volumes"}, "values": {"band_gap_eV": 0.92, "gap_type": "indirect", "least_direct_gap_eV": 1.02, "band_gap_with_spin_orbit_eV": 0.81}, "ground_state": {"method": "r²SCAN+rVV10", "program": "dft", "energy_above_hull_meV_per_atom": 17, "band_gap_eV": 0.71, "band_gap_with_spin_orbit_eV": 0.6, "magnetic_order": "antiferromagnetic"}, "notes_on_the_results": {"notes": ["The gap with spin–orbit coupling is HSE06's, less the 0.11 eV that the coupling takes from the gap in r²SCAN+rVV10 on this structure.", "The coupling changes the ground state's gap by at most a third, and on average narrows its direct gaps by under a third of the least one, so the bands are taken not to be inverted by it."]}, "run_times": {"this_property": ["HSE06 single point with band energies (20 atoms, 18 k-points, bands at 5 k-points, spin-polarised): 8.4 min on 32 vCPUs (Intel Xeon).", "PBEsol+U single point (20 atoms, 6 k-points, spin-polarised): 32 s on 4 vCPUs (Intel Xeon).", "HSE06 single point (20 atoms, 18 k-points, spin-polarised): 4.2 min on 32 vCPUs (Intel Xeon).", "Together these used 6.7 vCPU-hours."]}}